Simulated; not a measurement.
{"formula": "Y3NbPt12", "space_group": "P4/mmm", "property": "Bader charges", "method": {"name": "r²SCAN, with Bader's analysis of the density", "program": "our DFT code", "known_error": "In our tests on over 100 crystals, our DFT code's and VASP's mean charges of an element differed by 0.01 e in the median, and by about 0.3 e at most, in perchlorates, where our DFT code's match a calculation with all the electrons."}, "notes": ["Sites are numbered by element in the order of the structure's list, and are given only where an element's atoms differ by 0.05 e or more.", "A Bader charge is not an oxidation state: in a salt it's usually smaller, and in an alloy it also counts how the atoms share the space.", "Our own script averages the atoms' charges, and gives any maximum of the density on a bond between two like atoms of a non-metal or metalloid to those atoms.", "Electrons between the atoms, as in an electride, count as an atom's unless the density has a maximum there.", "The values leave out spin–orbit coupling."], "values": {"mean_charges_e": {"Y": 1.8, "Nb": 1.75, "Pt": -0.6}, "charges_of_unlike_sites_e": {"Pt1": -0.62, "Pt2": -0.47, "Pt3": -0.65, "Pt4": -0.61, "Pt5": -0.58}, "mean_basin_volumes_Å3": {"Y": 12.2, "Nb": 11.6, "Pt": 18.4}}, "structure": {"cell": {"a": 4.064, "c": 16.274}, "sites": [["Y", "1a", 0, 0, 0], ["Y", "2g", 0, 0, 0.2514], ["Nb", "1b", 0, 0, 0.5], ["Pt", "1c", 0.5, 0.5, 0], ["Pt", "1d", 0.5, 0.5, 0.5], ["Pt", "2h", 0.5, 0.5, 0.2563], ["Pt", "4i", 0, 0.5, 0.1273], ["Pt", "4i", 0, 0.5, 0.385]], "relaxed_in": "r²SCAN", "starting_structure": "a calculated one from the Alexandria database"}, "ground_state": {"method": "r²SCAN", "program": "our DFT code", "energy_above_hull_meV_per_atom": 0, "magnetic_order": "none"}, "run_times": {"this_property": ["Our DFT code, r²SCAN single point with Bader charges (16 atoms, 768 k-points): 22 s on 16 vCPUs (AMD EPYC)."]}}